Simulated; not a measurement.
{"formula": "Y2Mo3O12", "space_group": "Pba2", "property": "point defect", "of": {"defect": "interstitial Y"}, "method": {"name": "r²SCAN supercell at one k-point, searched from several starting structures in PBEsol, corrected for its size, and set against HSE06's band edges", "program": "VASP 6.6.1, with our DFT code for the band edges and the permittivity, and pydefect 0.10.1 for the correction"}, "notes": ["Charges from +3 to +1 were calculated, in a supercell of 68 atoms whose images lie 10.3 Å apart. There, at one mean-value k-point, away from Γ, VASP relaxed six defect structures with PBEsol, and then, with r²SCAN, the best at each charge that the defect held. A relaxation stops, often at its first step in the second functional, once it is predicted to gain under 4 meV more in the first or 8 meV in the second, and that gain is counted. One that runs out of steps may have up to 50 meV left. The size correction (after Kumagai and Oba) uses a static permittivity of 8.2 to 8.4 by axis.", "The remaining notes are on the crystal's structure and ground state.", "A real form can lie above another if it is made at high pressure or temperature. DFT can also misrank two forms, as r²SCAN puts rutile above anatase, and hcp Co above bcc.", "In a wide-gap oxide of Ti, V, Nb, Ta, Mo or W, the gap in r²SCAN is typically 0 to 15% below the measured edge of absorption, by our tests."], "caution": "Some of these results are doubtful; see the notes after them.", "structure": {"cell": {"a": 10.319, "b": 10.353, "c": 10.601}, "sites": [["Y", "4c", 0.0067, 0.1876, 0], ["Y", "4c", 0.1878, 0.5038, 0.4744], ["Mo", "4c", 0.0026, 0.7937, 0.38], ["Mo", "4c", 0.205, 0.5119, 0.0936], ["Mo", "4c", 0.2422, 0.7563, 0.7368], ["O", "4c", 0.0065, 0.3726, 0.4284], ["O", "4c", 0.0224, 0.1951, 0.2166], ["O", "4c", 0.1188, 0.1168, 0.4566], ["O", "4c", 0.1141, 0.3854, 0.0278], ["O", "4c", 0.122, 0.8291, 0.8306], ["O", "4c", 0.1279, 0.9945, 0.0476], ["O", "4c", 0.1446, 0.1807, 0.837], ["O", "4c", 0.1546, 0.665, 0.0419], ["O", "4c", 0.1589, 0.8475, 0.4185], ["O", "4c", 0.1695, 0.6421, 0.6363], ["O", "4c", 0.1823, 0.3746, 0.6427], ["O", "4c", 0.1921, 0.5105, 0.2583]], "relaxed_in": "r²SCAN", "starting_structure": "a measured one from the Crystallography Open Database"}, "values": {"host_band_gap_eV": 5.03, "stable_charges": [3, 2, 1], "further_charges_may_be_stable": true, "transition_levels": [{"charges": "+3/+2", "above_valence_band_eV": 2.34, "below_conduction_band_eV": 2.69, "kind": "electron localised at the defect"}, {"charges": "+2/+1", "above_valence_band_eV": null, "below_conduction_band_eV": null}], "formation_energy_with_fermi_level_at_valence_band_top_eV": {"+3": -7.3, "+2": -4.96, "+1": null}, "formation_energy_with_fermi_level_in_mid_gap_eV": 0.07, "growth_for_these_energies": {"favours_the_defect": "most", "chemical_potentials_from_elements_at_0_K_eV": {"Y": -6.54}, "in_equilibrium_with": ["solid Y₂MoO₆ from the Materials Project", "solid MoO₂ from the Materials Project"]}, "opposite_growth": {"chemical_potentials_from_elements_at_0_K_eV": {"Y": -8.81}, "in_equilibrium_with": ["O₂ gas at 1000 K and 1 bar", "solid Y₂Mo₄O₁₅ from the Materials Project"], "adds_to_formation_energy_eV": 2.28}, "unpaired_electrons": {"+3": 0, "+2": 1}, "capture_of_a_carrier": {"charge_before": 2, "captures": "hole", "zero_phonon_line_eV": 2.34, "relaxation_energy_eV": 1.25, "mean_phonon_energy_meV": 74, "huang_rhys_factor": null, "classical_barrier_to_nonradiative_capture_eV": 0.24, "emission_peak_if_radiative_eV": 1.09, "emission_width_at_300_K_eV": 0.76}}, "ground_state": {"method": "r²SCAN", "program": "our DFT code", "energy_above_hull_meV_per_atom": 7, "magnetic_order": "none"}, "notes_on_the_results": {"notes": ["Aligned by the mean electrostatic potential, HSE06's valence-band top lies 0.70 eV below r²SCAN's, and its conduction-band bottom 0.36 eV above r²SCAN's, whose gap is 3.97 eV with the supercell's settings. Unless it is said below, a deep level stays put while those edges move, so its depth changes by that edge's shift.", "At the level (+3/+2) the electron is localised on a single Mo (one with 4 O neighbours). Its energy is taken from the orbital that it fills, in the distorted cell with that orbital empty, since r²SCAN would spread it out, and moves with the conduction-band bottom from r²SCAN to HSE06. The level (+2/+1) isn't given: a further electron may well be held like the one before it, but this method can't show how deeply. It isn't known whether the defect can turn negative.", "At a charge of +3, it has 6 O at 2.29 to 2.49 Å. At a charge of +2 the defect has the localised electron. 71% of its orbital is on one Mo, with 14% in all on two O nearby. The Mo's 4 bonds to O, of 1.74 to 1.83 Å, lengthen by between 0.01 and 0.17 Å. The Mo moves 0.21 Å relative to those neighbours.", "From its element at 0 K, whatever else that would form, it costs 6.54 eV less.", "At a charge of +2 the defect can capture a hole from the valence-band top, which frees 2.34 eV. The atoms then move, by 6.8 amu^½ Å in mass-weighted distance, and give 1.25 eV to phonons, so the emission peaks at 1.09 eV. Of that relaxation, 0.36 eV is the correction for the cell's size, mostly for the ions' polarisation beyond it. The motion and its forces are only those within the cell. By the forces that set off that motion, the phonons' mean energy is 74 meV, and so the Huang–Rhys factor is 17. That makes the band 0.72 eV wide at half its height in the cold, and 0.76 eV at 300 K. The two states' parabolas cross 0.24 eV up, which is the classical barrier to capture without light. Any error in HSE06's gap passes into these energies. Stiff modes rule the phonons' mean energy, and far softer ones the atoms' motion, so that Huang–Rhys factor can't be trusted. The hole is taken from its band's edge, though by this method it first traps itself in this crystal, by 0.66 eV, which would lower the zero-phonon line by as much. In our tests in GaN, this method's emission peaks were 0.15 to 0.9 eV too low.", "By this method an electron also traps itself in the perfect crystal, by 0.75 eV, so no more than the rest of its depth binds it to the defect. Whether a charge more negative than +1 is stable isn't known, since that turns on an energy that this method can't give.", "These numbers aren't settled, and are only for information. With the Fermi level at the valence-band top, the formation energy came out at −0.18 eV or less at a charge of +1 and 4.61 eV or less at 0. A bound isn't a run's energy, but that of the next charge with a weakly bound carrier added.", "O₂ is taken as no richer than at 1000 K and 1 bar, and all else is at 0 K. With the Fermi level less than 2.48 eV above the valence-band top its energy is below zero, so it would form until it had pushed the Fermi level back.", "The size correction reaches 2.3 eV, so the energy at a charge of +3 is less sure. Only its likeliest places were calculated, so a lower one may have been missed. Only the nearest neighbours are listed, so longer bonds may be left out. Where Y has a partly filled d shell, its levels are less sure, since r²SCAN misplaces such a shell. In such a compound of Mo, HSE06's gap may be too wide as well as too narrow, and the levels' depths err with it. The edges' error also passes into the formation energies of charged states, and of those with a shallow or localised carrier.", "The remaining notes are on the crystal's structure and ground state.", "The crystal lies 7 meV per atom above another structure of this formula, one built by analogy with a form of Sm₂Mo₃O₁₂, in space group C2/c."], "on_the_method": {"known_error": "This sort of defect wasn't checked systematically, but donors' levels deeper than 0.1 eV were 0.4 eV from measured ones on average, and anion vacancies' 0.6 eV; formation energies were 0.5 eV off for Schottky and Frenkel pairs, nearly all in halides, and a like calculation of neutral oxygen vacancies was 0.8 eV off."}}, "run_times": {"this_property": ["Our DFT code, r²SCAN single point (68 atoms, 3×3×3 k-mesh): 26 s on 16 vCPUs (AMD EPYC).", "Our DFT code, HSE06 single point with band energies (68 atoms, 4 k-points, bands at 2 k-points): 5.6 min on 32 vCPUs (AMD EPYC).", "Our DFT code, r²SCAN single point with band energies (68 atoms, 3×3×3 k-mesh, bands at 4 k-points): 28 s on 16 vCPUs (AMD EPYC).", "Our DFT code, r²SCAN DFPT Γ-point phonons, permittivity and Born charges with their ground state (68 atoms, 3×3×3 k-mesh, further k-points of its own for the field's response): 20 min on 16 vCPUs (AMD EPYC).", "pydefect, finite-size charge corrections, 13 runs: 2 to 5 s each on 4 vCPUs (Intel Xeon), summing to 33 s.", "Its runs, timed or not, include those on the perfect crystal, and any on an element, but not those behind its hull of competing phases."]}}